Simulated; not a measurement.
{"formula": "ZrTe2S6", "space_group": "C2/m", "property": "band gap under pressure", "method": {"name": "r²SCAN+rVV10, from cells of slightly less and more volume with the shape and atoms relaxed, at 0 K", "program": "dft", "known_error": "In our tests of r²SCAN on nine mostly stiff crystals without moments, the gap's dE/d ln V was on average 1.0 eV from the measured one and its dE/dP 7 meV per GPa, though a soft crystal's error per GPa can be many times that."}, "notes": ["Its molecules, chains or layers are only weakly bound to one another, so the modulus, and any slope per GPa, is rough.", "The slopes leave out spin–orbit coupling, which can change them.", "The remaining notes are on the crystal's structure and ground state.", "Without spin–orbit coupling, a narrow gap in r²SCAN+rVV10 of a compound of Sb, Te, Hg or Tl can be too wide as well as too narrow."], "caution": "Some of these results are doubtful; see the notes after them.", "values": {"gap_slope_with_pressure_meV_per_GPa": -39.8, "gap_slope_with_log_volume_eV": 1.02, "least_direct_gap_slope_with_log_volume_eV": null, "hydrostatic_bulk_modulus_GPa": 25.6}, "structure": {"cell": {"a": 12.099, "b": 3.748, "c": 10.623, "beta": 113.85}, "sites": [["Zr", "2a", 0, 0, 0], ["Te", "4i", 0.3335, 0, 0.669], ["S", "4i", -0.0046, 0, 0.24], ["S", "4i", 0.336, 0, 0.4157], ["S", "4i", 0.3385, 0, 0.9173]], "relaxed_in": "r²SCAN+rVV10", "starting_structure": "a calculated one from the Alexandria database"}, "ground_state": {"method": "r²SCAN+rVV10", "program": "dft", "energy_above_hull_meV_per_atom": 103, "band_gap_eV": 1.12, "band_gap_with_spin_orbit_eV": 1.05, "magnetic_order": "none"}, "notes_on_the_results": {"notes": ["With 2% less and more volume (steps of 0.02 in ln V), and the shape and atoms relaxed, the pressure changes by +0.57 and −0.45 GPa, which is a bulk modulus of 25.6 GPa. Each 1% of volume changes a by 0.76%, b by 0.12% and c by 0.31%, and the angles too.", "The r²SCAN+rVV10 gap changes by −21 meV when squeezed and by +19 meV when stretched, so dE/d ln V is 1.02 eV and dE/dP is −39.8 meV per GPa.", "The least direct gap changes by −29 meV when squeezed and by +19 meV when stretched. Those make no single slope. The squeezed side alone gives a dE/d ln V of 1.44 eV and the stretched side 0.96, and neither counts as a result.", "A small strain leads to a lower energy, so the structure may be unstable, and these results are for it with its symmetry kept."]}, "run_times": {"this_property": ["r²SCAN+rVV10 relaxation in a fixed cell, 7 runs (9 atoms, 180 k-points): from 10 s (3 steps) to 20 s (6 steps) on 16 vCPUs, summing to 1.8 min.", "r²SCAN+rVV10 single point with band energies (9 atoms, 48 k-points, bands at 65 k-points): 6 s on 16 vCPUs (AMD EPYC).", "r²SCAN+rVV10 single point with band energies, 2 runs (9 atoms, 36 k-points, bands at 65 k-points): 12 to 13 s each on 4 vCPUs (Intel Xeon).", "Together these used 32 vCPU-minutes."]}}